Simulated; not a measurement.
{"formula": "TiWCr", "space_group": "I4mm", "property": "orbital make-up of the electronic states", "method": {"name": "r²SCAN, with Löwdin's projections of the states", "program": "our DFT code", "known_error": "In our tests on 61 crystals, our DFT code and VASP agreed within 0.05 eV on a centre and 1 point on a share nine times in ten, but another choice of orbitals often changes a share by 10 to 60% of itself, and typically moves a centre by 0.1 eV, or by 0.3 for an early metal's d and 0.7 for a metal's p."}, "notes": ["Our DFT code projects the states on free atoms' orbitals, made orthogonal by Löwdin's method, and our own script averages over energy, so counts and shares are approximate.", "A shell's centre is the mean energy of the middle 80% of its filled states, over all its element's atoms, and its marks are the means around their 10% and 90% points. Its count includes its share of the bonds, so a formally empty shell has one too.", "Energies are from the Fermi level, and states are counted down to −17 eV. A shell may have gaps between its marks, so its centre is a mean and needn't be a level. Weight in a distant band can pull a mark far out, and the centre too.", "Densities of states are of both spins, and are converged to about 5%, except beside narrow peaks and in dips. Those at the Fermi level are averaged over about 0.1 eV, so beside a steep edge they take in its tail.", "The rest of the states lies in shells that aren't named, such as most elements' outer s, or in no orbital, as between the atoms. Most metals' empty p shells aren't projected on, so their neighbours' counts and shares take in part of that weight.", "These states are calculated without spin–orbit coupling, which would split W 5d.", "The remaining notes are on the crystal's structure and ground state.", "r²SCAN puts the magnetic metals Cr, Fe and Co too low in energy beside many of their compounds, so one that has been made can seem unstable, most of all where that element is among its competing phases."], "caution": "The crystal's structure or ground state is in some doubt; see the notes after the results.", "values": {"filled_shells": {"Ti 3d": {"electrons_per_atom": 2.9, "centre_eV": -1.53, "lower_mark_eV": -3.5, "upper_mark_eV": -0.3}, "W 5d": {"electrons_per_atom": 5.0, "centre_eV": -2.26, "lower_mark_eV": -3.9, "upper_mark_eV": -0.6}, "Cr 3d": {"electrons_per_atom": 5.3, "centre_eV": -1.52, "lower_mark_eV": -3.4, "upper_mark_eV": -0.3}}, "states_at_the_fermi_level_per_eV_per_atom": 0.96, "mean_states_per_eV_per_atom_in_ranges_from_the_fermi_level": {"−1.5 to 0 eV": 1.49, "−0.3 to 0 eV": 1.26, "0 to 0.3 eV": 0.73, "0 to 1.5 eV": 0.56}, "shares_at_the_fermi_level_percent": {"Cr 3d": 37, "Ti 3d": 26, "W 5d": 21, "the rest": 16}, "states_at_the_fermi_level_per_eV_per_atom_of_its_element": {"Ti 3d": 0.75, "W 5d": 0.6, "Cr 3d": 1.08}}, "structure": {"cell": {"a": 3.042, "c": 9.393}, "sites": [["Ti", "2a", 0, 0, 0], ["W", "2a", 0, 0, 0.3141], ["Cr", "2a", 0, 0, 0.6682]], "relaxed_in": "r²SCAN", "starting_structure": "a calculated one from the Alexandria database"}, "ground_state": {"method": "r²SCAN", "program": "our DFT code", "energy_above_hull_meV_per_atom": 122, "magnetic_order": "ferromagnetic", "kind_of_order_is_decided_in_this_method": false}, "notes_on_the_results": {"notes": ["Within 1.5 eV of the Fermi level the density of states, per eV and atom and averaged over about 0.1 eV, is highest (1.68) at the lower end of that range. Within 1.5 eV of the Fermi level it is lowest (0.38) at +0.95 eV.", "The remaining notes are on the crystal's structure and ground state.", "The magnetic order is undecided, since the lowest states are too close to rank with confidence. DFT often gives a metal weak moments that the real one lacks, so this one's may not be real."]}, "run_times": {"this_property": ["Our DFT code, r²SCAN single point with density of states (3 atoms, 12×12×12 k-mesh, 23×23×23 k-mesh for the density of states, spin-polarised): 49 s on 16 vCPUs (Intel Xeon)."]}}